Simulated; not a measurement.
{"title": "A matched pair for the selective deposition of Mo: MoCl₅, with SiMe₃(NMe₂) as the inhibitor, on Cu(110) and on SiO₂", "precursor": "MoCl₅ [molybdenum pentachloride]", "inhibitor": "SiMe₃(NMe₂) [(dimethylamino)trimethylsilane]", "co-reactant": "H₂ [hydrogen]", "series": ["Selective deposition: MoCl₅ [molybdenum pentachloride], after SiMe₃(NMe₂) [(dimethylamino)trimethylsilane], on two surfaces. The first is each member in turn, and the second is amorphous SiO₂ with 4.1 OH per nm²"], "method": "Plane-wave PAW DFT, on periodic slabs. Learned potentials quenched any glass and proposed the poses and paths, and r²SCAN+rVV10 refined the lowest, so it gives the structures, bond lengths and charges. The other functionals' energies are single points on those structures, with hybrids only where the slab has a gap. A lower pose or path may exist, and only a few sorts of first reaction were searched. On a layer those were up to three sorts at what is left of the surface, and one attack on the inhibitor.", "known_errors": "Such calculations failed our test of whether they predict a measured selectivity. A kinetic rule, which we fixed beforehand, turned their energies into a call of growth on one surface, on the other, or with no selectivity. It was right for 22 of 50 published cases (44%), where always saying “no selectivity” is right for 25. Of the 25 selective cases it got 6 and had 3 backwards, and it called 9 of the other 25 selective. Where all the functionals agreed it was right for 19 of 38. On 24 further cases it got 11, as does that same guess. This tests the slabs, the energies and that rule together, and says nothing of any one energy's accuracy. The simpler comparisons of rates that are given here weren't tested themselves, and neither they nor the methods' agreement should be read as a forecast of whether or where a film grows. Each surface is one small, ideal patch, which is taken to stay as it is. A rate is that of the most reactive site that was found, however scarce, so a face with few such sites can seem as reactive as one with many. Steps, grain boundaries, dirt, later reactions, the precursor's decomposition in the gas and the growth of nuclei are left out, so a ratio of first steps' rates isn't a film's selectivity. This method's transition states missed our check against measurements: r²SCAN+rVV10 put 18 of 19, mostly of small molecules on silicon and metals, lower against the gas than experiments do, and was off by 0.38 eV on average (76% of their mean size, or 3.7 decades in a rate at 250 °C), and rev-vdW-DF2 by 0.30 eV (59%). A second check judged r²SCAN+rVV10's mean errors by pass marks that we fixed beforehand. Its measurements are mostly of small molecules, and its desorptions mostly of weakly bound ones, near 200 K. The 55 free-energy barriers to desorption from metals were 22% off, mostly too high, which passes, but is no better than guessing one value for all (rev-vdW-DF2 was 30% off, mostly too low, and misses). Without Au and Ag r²SCAN+rVV10's error is 32%, which would miss. The 31 on bare oxides and graphite were 18% off, which passes (rev-vdW-DF2 was 29% off, and misses). The 20 prefactors of desorption were 1.5 decades off, mostly too high, which only just passes, but is no better than guessing one value for all. The 16 free-energy barriers to a first reaction on metals were 26% off, mostly too low, which misses (rev-vdW-DF2 was 26% off, mostly too low, and misses). The 14 free-energy barriers to a layer's decomposition on metals were 51% off, mostly too high, which misses, and is no better than guessing one value for all (rev-vdW-DF2 was 50% off, and misses). The worst was four times too high, in a perfect layer that left its fragments no free site, and 3 more layers gave no value. The 10 chances that a precursor reacts at a collision were 4.2 decades off, too high in 8, which misses, and is no better than guessing one value for all (rev-vdW-DF2 was 4.0 decades off, too high in 8, and misses). About half of those references are our estimates from the dose that saturates a face, whereas the calculation is for its best site. The 12 chances that H₂ or CH₄ reacts at a collision with a metal were 1.6 decades off, too high in 12, which passes (rev-vdW-DF2 was 1.0 decades off, too high in 10, and passes). The 43 full layers' densities were 27% off, which misses. On metals the outcome was right for 42 of 43 molecules that react on heating, and 18 of 27 that leave whole, which misses. Another 5 of its slowest cases hadn't ended. No rate was checked for a precursor of Mo, Ru or Hf, on a native oxide, or for any precursor on a layer. The SiO₂ slab isn't in its lowest form. The values here count from the slab as it was prepared, unless they say otherwise.", "definitions": "Energies are electronic ones, in eV, with no zero-point term. A binding energy, a top and a reaction energy count from the surface and the molecule apart, and are negative where they lie lower. A reaction's top is its highest saddle, or what stands in for one, and its products may lie higher still. Its barrier is that top above the whole molecule's bound state, as it's given. No barrier was searched between that state and the gas or a path's start, so the desorption barrier is taken as the binding's size. A reaction's values are those of the site where its path was followed, and its product may lie lower at another. A table of the fastest reaction's rates takes each method's own fastest at each temperature. But on a layer each reaction's way in from the gas was followed too, and gives the top where it's the harder step. A layer's loss counts from the intact layer, with any co-reactant apart. It's that of one of the better-held molecules, so a weaker one may go sooner, and the last ones later. A method that has no value for it is given r²SCAN+rVV10's in the fates. Those and the uptakes are a freshly dosed layer's, before any co-reactant. A star marks what is bound to the surface, and ·H a molecule or ligand that has taken up a hydrogen.", "rates": {"about": "Rates are by transition-state theory, from each named method's energies on r²SCAN+rVV10's structures, with a value for each temperature. The spread is the range of the methods' logarithms. rev-vdW-DF2 and optB88-vdW are close kin, so their agreement shows little. Gases are ideal, with their translation, rigid rotation, symmetry number and spin. Calculated vibrations are r²SCAN+rVV10's harmonic ones, of the whole molecule and of the surface's light atoms that it engages. A small imaginary one counts as real, and any under 50 cm⁻¹ is raised to that. Vibrations from the clean face are r²SCAN+rVV10's harmonic ones for the same sort of state without the inhibitor, so they leave out any entropy that crowding takes. Estimated vibrations come from a rule of ours, which turns a gas's rigid motions into soft vibrations and is fitted to calculated ones, so their prefactors are only typical ones. On 919 calculated states, most of them outside that fit, it misses the free energy's thermal part by 12% on average (about 13-fold in a rate at 280 °C), and by far more with bulky ligands, so it's shifted to match a like calculated state where there is one. Every site is taken to cover 0.2 nm², to match the calculated one, to ignore its neighbours and to trap each molecule that strikes it while it's empty. Desorption follows from that by detailed balance. “At once” marks a constant over kT/h, about 10¹³ s⁻¹, where this theory fails and no spread is given. A reaction's rate is how fast an unreacted site is converted for good, if that were its only reaction. A product can fall back until its by-product leaves, or until a further step uses it up, which is assumed to take a second. Only the time that a site spends unreacted is counted, so a rate can exceed that step's. A layer's group that leaves as a molecule counts as lost only once it's in the gas. An H atom that splits off an arriving molecule on a metal is assumed not to return. The rate includes the wait for a molecule, so it can't exceed the collisions, and methods that all reach that limit may still differ on the barrier. Tunnelling, other conformers and a weakly bound molecule's free gliding are left out, so the spread isn't the whole error. These are single steps on an ideal face, and not rates of growth.", "celsius": [250, 400, 550], "pressures_Pa": {"precursor": 10, "inhibitor": 100, "co-reactant": 100}}, "surfaces": {"Cu(110)": {"is": "bare Cu(110)", "work_function_eV": {"r²SCAN+rVV10": 4.54}}, "SiO₂": {"is": "amorphous SiO₂ with 4.1 OH per nm²", "note": "This is one patch of 1.5 nm² of one glass, whose sites differ from each other and from other patches'. It has strained small rings, and hollows about 5 Å deep.", "slab's_band_edges_from_the_vacuum_eV": {"r²SCAN+rVV10": {"highest_filled": -8.15, "lowest_empty": -1.93}, "HSE06-D3(BJ)": {"highest_filled": -9.09, "lowest_empty": -1.75}}}}, "precursor_on_the_clean_surfaces": {"Cu(110)": {"cell": "1.08 nm², 72 atoms before the gas, 4×4 k-points and 510 eV", "whole_molecule": {"held_by": "6 bonds between its Cl and the face's Cu and 2 bonds between its Mo and the face's Cu", "shortest_distances_Å": {"its Cl to the face's Cu": 2.21, "its Mo to the face's Cu": 2.85}, "its_most_stretched_bond": "Mo–Cl, by 14%", "bader_charge_of_the_bound_molecule_e": -1.19, "binding_energy_eV": {"r²SCAN+rVV10": -5.22, "rev-vdW-DF2": -3.84, "optB88-vdW": -3.86, "spread": "1.38 eV (26%)"}, "vibrations": "calculated", "desorption": {"log10_prefactor_per_second_at_400_C": 17.8, "log10_rate_constant_per_second": {"r²SCAN+rVV10": [-31.2, -20.2, -13.3], "rev-vdW-DF2": [-17.9, -9.9, -4.9], "optB88-vdW": [-18.1, -10.1, -5.0], "spread": [13.3, 10.3, 8.4]}}}, "fastest_reaction_by_r²SCAN+rVV10_at_400_C": {"equation": "MoCl₅ → MoCl₄* + Cl*", "doubts": ["Some of these results are doubtful; see the notes after them."], "sort": "scission of its Mo–Cl bond", "lengths_at_its_top_Å": {"Mo–Cl, parting": 4.07}, "bader_charge_of_the_gas's_atoms_at_its_end_e": -1.59, "barrier_eV": {"r²SCAN+rVV10": 0.29, "rev-vdW-DF2": 0.21, "optB88-vdW": 0.23, "spread": "0.08 eV (28%)"}, "top_eV": {"r²SCAN+rVV10": -4.92, "rev-vdW-DF2": -3.62, "optB88-vdW": -3.63, "spread": "1.30 eV (26%)"}, "reaction_energy_eV": {"r²SCAN+rVV10": -5.97, "rev-vdW-DF2": -4.45, "optB88-vdW": -4.43, "spread": "1.54 eV (26%)"}, "vibrations": "calculated", "log10_prefactor_per_second_at_400_C": 12.7, "notes_on_the_results": {"doubts": ["Its saddle is very loose, or another motion's.", "Its reaction energy is that of a lower form of the product, to which no way was calculated."]}}, "log10_rate_of_the_fastest_reaction_per_site_per_second": {"r²SCAN+rVV10": [4.1, 4.1, 4.0], "rev-vdW-DF2": [4.1, 4.0, 3.7], "optB88-vdW": [4.1, 3.9, 3.5], "spread": [0.0, 0.2, 0.5]}}, "SiO₂": {"cell": "1.45 nm², 101 atoms before the gas, 1×1 k-points and 540 eV", "whole_molecule": {"held_by": "1 bond between its Mo and the face's O and 1 hydrogen bond between its Cl and the face's H", "shortest_distances_Å": {"its Mo to the face's O": 2.28, "its Cl to the face's H": 2.11}, "bader_charge_of_the_bound_molecule_e": -0.04, "binding_energy_eV": {"r²SCAN+rVV10": -1.08, "rev-vdW-DF2": -0.9, "optB88-vdW": -1.18, "HSE06-D3(BJ)": -1.15, "spread": "0.28 eV (26%)"}, "vibrations": "calculated", "desorption": {"log10_prefactor_per_second_at_400_C": 17.6, "log10_rate_constant_per_second": {"r²SCAN+rVV10": [8.3, 10.4, 11.7], "rev-vdW-DF2": [10.0, 11.7, 12.8], "optB88-vdW": [7.4, 9.7, 11.1], "HSE06-D3(BJ)": [7.6, 9.9, 11.3], "spread": [2.6, 2.0, 1.7]}}}, "fastest_reaction_by_r²SCAN+rVV10_at_400_C": {"equation": "O–H* + MoCl₅ → O–MoCl₄* + HCl", "doubts": ["Some of these results are doubtful; see the notes after them."], "sort": "exchange of its Cl with the face's O–H", "lengths_at_its_top_Å": {"O–H, parting": 1.83, "H–Cl, forming": 1.31, "Mo–O, forming": 1.96}, "barrier_eV": {"r²SCAN+rVV10": 0.66, "rev-vdW-DF2": 0.6, "optB88-vdW": 0.56, "HSE06-D3(BJ)": 0.64, "spread": "0.10 eV (15%)"}, "top_eV": {"r²SCAN+rVV10": -0.41, "rev-vdW-DF2": -0.31, "optB88-vdW": -0.62, "HSE06-D3(BJ)": -0.51, "spread": "0.31 eV (76%)"}, "reaction_energy_with_the_by_product_in_the_gas_eV": {"r²SCAN+rVV10": -0.2, "rev-vdW-DF2": -0.15, "optB88-vdW": -0.4, "HSE06-D3(BJ)": -0.35, "spread": "0.25 eV (125%)"}, "the_same_with_the_product_settled_to_a_lower_form_which_the_rates_do_not_use_eV": {"r²SCAN+rVV10": -0.67, "rev-vdW-DF2": -0.5, "optB88-vdW": -0.65, "HSE06-D3(BJ)": -0.72, "spread": "0.22 eV (33%)"}, "desorption_barrier_of_the_by_product_eV": {"r²SCAN+rVV10": 0.34, "rev-vdW-DF2": 0.31, "optB88-vdW": 0.4, "HSE06-D3(BJ)": 0.37, "spread": "0.09 eV (26%)"}, "vibrations": "calculated", "log10_prefactor_per_second_at_400_C": 13.3, "notes_on_the_results": {"doubts": ["Another proposed path, which might be lower, came to nothing in DFT."]}}, "log10_rate_of_the_fastest_reaction_per_site_per_second": {"r²SCAN+rVV10": [3.1, 2.3, 1.8], "rev-vdW-DF2": [2.2, 1.6, 1.2], "optB88-vdW": [4.1, 3.7, 3.1], "HSE06-D3(BJ)": [3.8, 3.0, 2.4], "spread": [1.9, 2.1, 1.9]}, "other_reactions": [{"equation": "MoCl₅ → MoCl₄* + Cl*", "no_result": "DFT followed it, but its top, its product or its rate was unsound, so its values are left out. As calculated it wasn't clearly faster than those that are given, though it might be."}]}}, "inhibitor_on_the_clean_surfaces": {"Cu(110)": {"cell": "1.08 nm², 72 atoms before the gas, 4×4 k-points and 510 eV", "whole_molecule": {"held_by": "1 bond between its N and the face's Cu", "shortest_distances_Å": {"its N to the face's Cu": 2.16}, "its_most_stretched_bond": "Si–N, by 4%", "bader_charge_of_the_bound_molecule_e": 0.0, "binding_energy_eV": {"r²SCAN+rVV10": -1.29, "rev-vdW-DF2": -0.92, "optB88-vdW": -1.04, "spread": "0.37 eV (29%)"}, "vibrations": "calculated", "desorption": {"log10_prefactor_per_second_at_400_C": 17.8, "log10_rate_constant_per_second": {"r²SCAN+rVV10": [6.3, 8.9, 10.5], "rev-vdW-DF2": [9.9, 11.7, 12.8], "optB88-vdW": [8.8, 10.8, 12.0], "spread": [3.6, 2.8, 2.3]}}}, "fastest_reaction_by_r²SCAN+rVV10_at_400_C": {"equation": "SiMe₃(NMe₂) → C₅H₁₄NSi* + H*, by C–H scission", "doubts": ["Some of these results are doubtful; see the notes after them."], "sort": "scission of one of its C–H bonds", "lengths_at_its_top_Å": {"C–H, parting": 1.67}, "bader_charge_of_the_gas's_atoms_at_its_end_e": -0.67, "barrier_eV": {"r²SCAN+rVV10": 0.98, "rev-vdW-DF2": 1.05, "optB88-vdW": 1.15, "spread": "0.17 eV (17%)"}, "top_eV": {"r²SCAN+rVV10": -0.31, "rev-vdW-DF2": 0.13, "optB88-vdW": 0.12, "spread": "0.44 eV (142%)"}, "reaction_energy_eV": {"r²SCAN+rVV10": -1.37, "rev-vdW-DF2": -0.79, "optB88-vdW": -0.83, "spread": "0.58 eV (42%)"}, "vibrations": "calculated", "log10_prefactor_per_second_at_400_C": 12.1, "notes_on_the_results": {"doubts": ["By r²SCAN+rVV10 at 400 °C its H could return within a second, so its rate holds only if that H is carried off.", "Its reaction energy is that of a lower form of the product, to which no way was calculated."]}}, "log10_rate_of_the_fastest_reaction_per_site_per_second": {"r²SCAN+rVV10": [2.8, 2.1, 1.6], "rev-vdW-DF2": [-1.4, -1.3, -1.1], "optB88-vdW": [-1.3, -1.1, -1.0], "spread": [4.2, 3.4, 2.7]}, "other_reactions": [{"equation": "SiMe₃(NMe₂) → SiMe₃* + NMe₂*", "doubts": ["Some of these results are doubtful; see the notes after them."], "r²SCAN+rVV10": {"top_eV": 0.19, "reaction_energy_eV": -1.12}, "notes_on_the_results": {"doubts": ["At 400 °C its product mostly falls back.", "Another proposed path, which might be lower, came to nothing in DFT."]}}]}, "SiO₂": {"cell": "1.45 nm², 101 atoms before the gas, 1×1 k-points and 540 eV", "whole_molecule": {"held_by": "1 hydrogen bond between its N and the face's H", "shortest_distances_Å": {"its N to the face's H": 1.61}, "its_most_stretched_bond": "Si–N, by 3%", "bader_charge_of_the_bound_molecule_e": 0.12, "binding_energy_eV": {"r²SCAN+rVV10": -1.08, "rev-vdW-DF2": -1.06, "optB88-vdW": -1.3, "HSE06-D3(BJ)": -1.18, "ωB97M-V": -1.06, "spread": "0.24 eV (22%)"}, "vibrations": "calculated", "desorption": {"log10_prefactor_per_second_at_400_C": 18.2, "log10_rate_constant_per_second": {"r²SCAN+rVV10": [8.8, 10.9, 12.2], "rev-vdW-DF2": [9.0, 11.1, 12.4], "optB88-vdW": [6.7, 9.3, 10.9], "HSE06-D3(BJ)": [7.9, 10.2, 11.7], "ωB97M-V": [9.1, 11.1, 12.4], "spread": [2.4, 1.8, 1.5]}}}, "fastest_reaction_by_r²SCAN+rVV10_at_400_C": {"equation": "O–H* + SiMe₃(NMe₂) → O–SiMe₃* + HNMe₂", "doubts": ["Some of these results are doubtful; see the notes after them."], "sort": "exchange of its NMe₂ with the face's O–H", "lengths_at_its_top_Å": {"O–H, parting": 2.16, "H–N, forming": 1.02, "Si–O, forming": 1.93}, "barrier_eV": {"r²SCAN+rVV10": 0.45, "rev-vdW-DF2": 0.48, "optB88-vdW": 0.43, "HSE06-D3(BJ)": 0.54, "ωB97M-V": 0.38, "spread": "0.16 eV (36%)"}, "top_eV": {"r²SCAN+rVV10": -0.64, "rev-vdW-DF2": -0.59, "optB88-vdW": -0.87, "HSE06-D3(BJ)": -0.64, "ωB97M-V": -0.68, "spread": "0.28 eV (44%)"}, "reaction_energy_with_the_by_product_in_the_gas_eV": {"r²SCAN+rVV10": -0.99, "rev-vdW-DF2": -0.92, "optB88-vdW": -1.02, "HSE06-D3(BJ)": -1.01, "ωB97M-V": -1.0, "spread": "0.10 eV (10%)"}, "desorption_barrier_of_the_by_product_eV": {"r²SCAN+rVV10": 0.51, "rev-vdW-DF2": 0.47, "optB88-vdW": 0.66, "HSE06-D3(BJ)": 0.54, "ωB97M-V": 0.54, "spread": "0.19 eV (37%)"}, "vibrations": "calculated", "log10_prefactor_per_second_at_400_C": 12.1, "notes_on_the_results": {"doubts": ["An approximate top stands in for its transition state, so its rate is rough.", "Its top is a saddle that a separate search of ours found, and wasn't converged again here."]}}, "log10_rate_of_the_fastest_reaction_per_site_per_second": {"r²SCAN+rVV10": [3.3, 2.4, 1.7], "rev-vdW-DF2": [2.8, 2.0, 1.4], "optB88-vdW": [5.1, 4.1, 3.2], "HSE06-D3(BJ)": [3.3, 2.3, 1.7], "ωB97M-V": [3.7, 2.6, 2.0], "spread": [2.3, 2.1, 1.8]}}}, "inhibitor_layers": {"Cu(110)": {"form": "a layer of SiC₅H₁₄N from SiMe₃(NMe₂), held by C–Cu and N–Cu bonds (SiMe₃(NMe₂) → SiC₅H₁₄N* + ½ H₂)", "molecules_in_the_cell": 2, "molecules_per_nm2": 1.9, "height_Å": 5.2, "bonds_to_the_face": {"C–Cu": {"for_each_molecule": 1.5, "mean_Å": 2.09}, "N–Cu": {"for_each_molecule": 1.0, "mean_Å": 2.1}}, "share_of_the_face_hidden_from_above": 0.78, "widest_opening_from_above_Å": 2.9, "widest_opening_with_one_missing_Å": 6.5, "energy_of_adding_the_first_eV": {"r²SCAN+rVV10": -1.01, "rev-vdW-DF2": -0.56, "optB88-vdW": -0.63, "spread": "0.45 eV (45%)"}, "loss_by_heat": {"equation": "C₅H₁₄NSi* → CH₂* + C₄H₁₂NSi*", "doubts": ["Only the scission of one of each molecule's Si–C bonds was searched. Its other bonds may part far sooner.", "Some of these results are doubtful; see the notes after them."], "top_eV": {"r²SCAN+rVV10": 1.41, "rev-vdW-DF2": 1.36, "optB88-vdW": 1.42, "spread": "0.06 eV (4%)"}, "reaction_energy_eV": {"r²SCAN+rVV10": 1.19, "rev-vdW-DF2": 1.17, "optB88-vdW": 1.27, "spread": "0.10 eV (8%)"}, "vibrations": "calculated and estimated", "log10_rate_of_crossing_its_top_per_molecule_per_second": {"r²SCAN+rVV10": [0.2, 3.2, 5.1], "rev-vdW-DF2": [0.7, 3.6, 5.4], "optB88-vdW": [0.2, 3.2, 5.1], "spread": [0.5, 0.4, 0.3]}, "notes_on_the_results": {"doubts": ["By r²SCAN+rVV10 at 400 °C its product mostly falls back, so its rate of crossing is an upper limit on its decomposing by this path.", "Its saddle is very loose, or another motion's.", "In C₅H₁₄NSi* → CH₂* + C₄H₁₂NSi* nothing was followed to the gas. Its products lie where the path ended, which may be far above their lowest places. So the molecule may decompose nearly as fast as it crosses that top."]}}}, "SiO₂": {"form": "a layer of SiC₃H₉ from SiMe₃(NMe₂), held by Si–O bonds, in place of some of the face's H (SiMe₃(NMe₂) + H* → SiC₃H₉* + C₂H₇N)", "molecules_in_the_cell": 4, "molecules_per_nm2": 2.8, "height_Å": 3.1, "bonds_to_the_face": {"Si–O": {"for_each_molecule": 1.0, "mean_Å": 1.67}}, "share_of_the_face_hidden_from_above": 0.79, "widest_opening_from_above_Å": 3.2, "widest_opening_with_one_missing_Å": 5.1, "face's_protons_left_in_the_cell": {"O–H": 2}, "energy_of_adding_the_first_eV": {"r²SCAN+rVV10": -1.06, "rev-vdW-DF2": -0.97, "optB88-vdW": -1.11, "HSE06-D3(BJ)": -1.12, "ωB97M-V": -1.06, "spread": "0.15 eV (14%)"}, "loss_by_heat": {"equation": "C₃H₉OSi* + H* → C₃H₁₀OSi", "doubts": ["Some of these results are doubtful; see the notes after them."], "top_eV": {"r²SCAN+rVV10": 1.49, "rev-vdW-DF2": 1.39, "optB88-vdW": 1.46, "HSE06-D3(BJ)": 1.59, "ωB97M-V": 1.52, "spread": "0.20 eV (13%)"}, "reaction_energy_with_the_by_product_in_the_gas_eV": {"r²SCAN+rVV10": 2.16, "rev-vdW-DF2": 1.95, "optB88-vdW": 2.21, "HSE06-D3(BJ)": 2.31, "ωB97M-V": 2.17, "spread": "0.36 eV (17%)"}, "vibrations": "calculated and estimated", "log10_rate_per_molecule_per_second": {"r²SCAN+rVV10": [-1.4, 2.0, 4.1], "rev-vdW-DF2": [-0.4, 2.7, 4.7], "optB88-vdW": [-1.5, 2.2, 4.3], "HSE06-D3(BJ)": [-2.5, 1.3, 3.5], "ωB97M-V": [-1.7, 1.8, 3.9], "spread": [2.1, 1.4, 1.2]}, "notes_on_the_results": {"doubts": ["Its top has no imaginary vibration among the atoms that were moved, so it's very flat, or needs more of the face to move.", "A path with a saddle 0.28 eV lower was passed over, for its poorer product or its other stages.", "The step C₃H₉OSi* + H* → C₃H₁₀OSi uses up a cell's 2 remaining acidic H, so by itself it can take at most 2 of its 4 molecules, and only thins the layer.", "The layer is crowded, in that its weakest molecule gains 0.4 eV less than a lone one in r²SCAN+rVV10. Any one molecule's loss can relieve that, so a fast loss may only thin the layer."]}}, "loss_by_H₂": {"equation": "C₃H₉Si* + H₂ → C₃H₁₀Si + H*", "doubts": ["Some of these results are doubtful; see the notes after them."], "top_eV": {"r²SCAN+rVV10": 2.46, "rev-vdW-DF2": 2.38, "optB88-vdW": 2.44, "HSE06-D3(BJ)": 2.45, "ωB97M-V": 2.59, "spread": "0.21 eV (9%)"}, "reaction_energy_with_the_by_product_in_the_gas_eV": {"rev-vdW-DF2": 1.13, "optB88-vdW": 1.4, "HSE06-D3(BJ)": 1.21, "ωB97M-V": 1.29}, "vibrations": "calculated", "log10_rate_per_molecule_per_second": {"rev-vdW-DF2": [-19.4, -14.2, -10.9], "optB88-vdW": [-20.0, -14.7, -11.3], "HSE06-D3(BJ)": [-14.7, -11.3], "ωB97M-V": [-21.4, -15.8, -12.2]}, "notes_on_the_results": {"doubts": ["The layer is crowded, in that its weakest molecule gains 0.4 eV less than a lone one in r²SCAN+rVV10. Any one molecule's loss can relieve that, so a fast loss may only thin the layer."]}}}}, "precursor_on_a_full_layer": {"Cu(110)": {"note": "These take the layer as given, though r²SCAN+rVV10 doesn't show it to stay at 250 or 400 or 550 °C.", "cell": "1.08 nm², with 114 atoms in the slab and its layer, 2×2 k-points and a cutoff of 510 eV", "doubts": ["Some of these results are doubtful; see the notes after them."], "not_searched": ["No further reaction was searched, since in the learned potential the precursor reacts freely with the face itself."], "whole_molecule": {"held_by": "bonding of its Cl to the face's Cu and bonding of its Mo to the face's Cu", "shortest_distances_Å": {"its Cl to the face's Cu": 2.22}, "height_of_its_Mo_above_the_undisturbed_layer's_highest_heavy_atom_Å": -2.7, "bader_charge_of_the_bound_molecule_e": -1.38, "binding_energy_eV": {"r²SCAN+rVV10": -3.89, "rev-vdW-DF2": -2.68, "optB88-vdW": -2.76, "spread": "1.21 eV (31%)"}, "vibrations": "estimated", "desorption": {"log10_prefactor_per_second_at_400_C": 18.3, "log10_rate_constant_per_second": {"r²SCAN+rVV10": [-18.5, -10.2, -5.1], "rev-vdW-DF2": [-6.7, -1.1, 2.4], "optB88-vdW": [-7.5, -1.8, 1.9], "spread": [11.8, 9.1, 7.5]}}}, "fastest_reaction_by_r²SCAN+rVV10_at_400_C": {"equation": "MoCl₅ → MoCl₄* + Cl*", "doubts": ["Some of these results are doubtful; see the notes after them."], "sort": "scission of its Mo–Cl bond", "lengths_at_its_top_Å": {"Mo–Cl, parting": 4.41}, "barrier_eV": {"r²SCAN+rVV10": 0.45, "rev-vdW-DF2": 0.32, "optB88-vdW": 0.32, "spread": "0.13 eV (29%)"}, "top_eV": {"r²SCAN+rVV10": -3.45, "rev-vdW-DF2": -2.36, "optB88-vdW": -2.44, "spread": "1.09 eV (32%)"}, "reaction_energy_eV": {"r²SCAN+rVV10": -4.16, "rev-vdW-DF2": -2.94, "optB88-vdW": -2.99, "spread": "1.22 eV (29%)"}, "vibrations": "from the clean face and estimated", "log10_prefactor_per_second_at_400_C": 13.2, "notes_on_the_results": {"doubts": ["By r²SCAN+rVV10 at 400 °C its product mostly falls back, so its rate rests on the assumed further step, and would be higher if that is quicker.", "Its saddle wasn't followed down to the reactants and the products.", "The search moved inhibitors by up to 3.3 Å across the face, and the energies include that. No barrier to those moves was calculated, so the layer may block more than this shows."]}}, "log10_rate_of_the_fastest_reaction_per_site_per_second": {"r²SCAN+rVV10": [2.7, 2.3, 2.0], "rev-vdW-DF2": [2.7, 2.3, 2.0], "optB88-vdW": [2.4, 2.0, 1.8], "spread": [0.3, 0.3, 0.2]}, "notes_on_the_results": {"doubts": ["The search moved inhibitors by up to 3.1 Å across the face, and the energies include that. No barrier to those moves was calculated, so the layer may block more than this shows."]}}, "SiO₂": {"note": "These take the layer as given, though r²SCAN+rVV10 doesn't show it to stay at 400 or 550 °C.", "cell": "1.45 nm², with 149 atoms in the slab and its layer, 1×1 k-points and a cutoff of 540 eV", "not_searched": ["The clean face's reaction MoCl₅ → MoCl₄* + Cl* wasn't searched here."], "whole_molecule": {"held_by": "no bond or hydrogen bond, going by distances", "shortest_distances_Å": {"its Cl to an inhibitor's H": 2.87}, "height_of_its_Mo_above_the_undisturbed_layer's_highest_heavy_atom_Å": 1.3, "bader_charge_of_the_bound_molecule_e": -0.01, "binding_energy_eV": {"r²SCAN+rVV10": -0.56, "rev-vdW-DF2": -0.51, "optB88-vdW": -0.76, "HSE06-D3(BJ)": -0.73, "spread": "0.25 eV (45%)"}, "vibrations": "estimated", "desorption": {"log10_rate_constant_per_second": {"r²SCAN+rVV10": [12.5, "at once", "at once"], "rev-vdW-DF2": [13.0, "at once", "at once"], "optB88-vdW": [10.6, 12.0, 12.8], "HSE06-D3(BJ)": [10.9, 12.2, 12.9], "spread": [2.4, null, null]}}}, "fastest_reaction_by_r²SCAN+rVV10_at_400_C": {"equation": "O–[C₃H₉Si]* + MoCl₅ → O–MoCl₄* + [C₃H₉Si]Cl, where the inhibitor's group is in square brackets", "sort": "an attack across the Si–O bond that anchors the inhibitor", "lengths_at_its_top_Å": {"Si–O, parting": 2.84, "Si–Cl, forming": 3.61, "Mo–O, forming": 1.97}, "barrier_eV": {"r²SCAN+rVV10": 1.67, "rev-vdW-DF2": 1.73, "optB88-vdW": 1.61, "HSE06-D3(BJ)": 1.74, "spread": "0.13 eV (8%)"}, "top_eV": {"r²SCAN+rVV10": 1.11, "rev-vdW-DF2": 1.22, "optB88-vdW": 0.86, "HSE06-D3(BJ)": 1.01, "spread": "0.36 eV (32%)"}, "reaction_energy_with_the_by_product_in_the_gas_eV": {"r²SCAN+rVV10": 0.11, "rev-vdW-DF2": 0.23, "optB88-vdW": 0.24, "HSE06-D3(BJ)": 0.0, "spread": "0.24 eV (218%)"}, "desorption_barrier_of_the_by_product_eV": {"r²SCAN+rVV10": 0.28, "rev-vdW-DF2": 0.19, "optB88-vdW": 0.57, "HSE06-D3(BJ)": 0.31, "spread": "0.38 eV (136%)"}, "vibrations": "estimated", "log10_prefactor_per_second_at_400_C": 12.2}, "log10_rate_of_the_fastest_reaction_per_site_per_second": {"r²SCAN+rVV10": [-12.0, -9.5, -7.8], "rev-vdW-DF2": [-13.1, -10.3, -8.5], "optB88-vdW": [-9.6, -7.6, -6.3], "HSE06-D3(BJ)": [-11.1, -8.7, -7.2], "spread": [3.5, 2.7, 2.2]}, "other_reactions": [{"equation": "O–H* + MoCl₅ → O–MoCl₄* + HCl", "doubts": ["Some of these results are doubtful; see the notes after them."], "r²SCAN+rVV10": {"top_eV": 1.68, "reaction_energy_with_the_by_product_in_the_gas_eV": 0.57}, "notes_on_the_results": {"doubts": ["Its saddle wasn't followed down to the reactants and the products."]}}]}}, "precursor_on_a_layer_with_one_molecule_missing": {"Cu(110)": {"note": "These take the layer as given, though r²SCAN+rVV10 doesn't show it to stay at 250 or 400 or 550 °C.", "cell": "1.08 nm², with 93 atoms in the slab and its layer, 2×2 k-points and a cutoff of 510 eV", "doubts": ["Some of these results are doubtful; see the notes after them."], "whole_molecule": {"held_by": "bonding of its Cl to the face's Cu and bonding of its Mo to the face's Cu", "shortest_distances_Å": {"its Cl to the face's Cu": 2.23}, "height_of_its_Mo_above_the_undisturbed_layer's_highest_heavy_atom_Å": -2.5, "bader_charge_of_the_bound_molecule_e": -1.35, "binding_energy_eV": {"r²SCAN+rVV10": -5.48, "rev-vdW-DF2": -4.03, "optB88-vdW": -4.1, "spread": "1.45 eV (26%)"}, "vibrations": "estimated", "desorption": {"log10_prefactor_per_second_at_400_C": 18.3, "log10_rate_constant_per_second": {"r²SCAN+rVV10": [-33.7, -22.1, -14.8], "rev-vdW-DF2": [-19.7, -11.3, -5.9], "optB88-vdW": [-20.5, -11.8, -6.3], "spread": [14.0, 10.8, 8.9]}}}, "reactions": "No further reaction was searched, since in the learned potential the precursor reacts freely with the face itself. The products of scission of its Mo–Cl bond didn't keep their bonds as DFT relaxed them.", "notes_on_the_results": {"doubts": ["The search moved inhibitors by up to 2.1 Å across the face, and the energies include that. No barrier to those moves was calculated, so the layer may block more than this shows."]}}, "SiO₂": {"note": "These take the layer as given, though r²SCAN+rVV10 doesn't show it to stay at 400 or 550 °C.", "cell": "1.45 nm², with 137 atoms in the slab and its layer, 1×1 k-points and a cutoff of 540 eV", "not_searched": ["The clean face's reaction MoCl₅ → MoCl₄* + Cl* wasn't searched here."], "whole_molecule": {"held_by": "no bond or hydrogen bond, going by distances", "shortest_distances_Å": {"its Cl to the face's Si": 3.53}, "height_of_its_Mo_above_the_undisturbed_layer's_highest_heavy_atom_Å": 0.4, "bader_charge_of_the_bound_molecule_e": 0.0, "binding_energy_eV": {"r²SCAN+rVV10": -0.66, "rev-vdW-DF2": -0.58, "optB88-vdW": -0.86, "HSE06-D3(BJ)": -0.81, "spread": "0.28 eV (42%)"}, "vibrations": "estimated", "desorption": {"log10_prefactor_per_second_at_400_C": 16.5, "log10_rate_constant_per_second": {"r²SCAN+rVV10": [11.6, 12.7, "at once"], "rev-vdW-DF2": [12.4, "at once", "at once"], "optB88-vdW": [9.6, 11.2, 12.2], "HSE06-D3(BJ)": [10.1, 11.6, 12.5], "spread": [2.8, null, null]}}}, "fastest_reaction_by_r²SCAN+rVV10_at_400_C": {"equation": "O–H* + MoCl₅ → O–MoCl₄* + HCl", "sort": "exchange of its Cl with the face's O–H", "lengths_at_its_top_Å": {"O–H, parting": 1.31, "H–Cl, forming": 1.47, "Mo–O, forming": 1.99}, "barrier_eV": {"r²SCAN+rVV10": 0.84, "rev-vdW-DF2": 0.98, "optB88-vdW": 0.98, "HSE06-D3(BJ)": 1.0, "spread": "0.16 eV (19%)"}, "top_eV": {"r²SCAN+rVV10": 0.18, "rev-vdW-DF2": 0.41, "optB88-vdW": 0.12, "HSE06-D3(BJ)": 0.19, "spread": "0.29 eV (161%)"}, "reaction_energy_with_the_by_product_in_the_gas_eV": {"r²SCAN+rVV10": 0.12, "rev-vdW-DF2": 0.32, "optB88-vdW": 0.11, "HSE06-D3(BJ)": 0.03, "spread": "0.29 eV (242%)"}, "vibrations": "calculated and from the clean face and estimated", "log10_prefactor_per_second_at_400_C": 12.1, "notes_on_the_results": {"doubts": ["In DFT its products didn't keep the equation's bonds while they lay together on the surface, so only their energy apart is given."]}}, "log10_rate_of_the_fastest_reaction_per_site_per_second": {"r²SCAN+rVV10": [-2.1, -1.8, -1.5], "rev-vdW-DF2": [-4.3, -3.5, -3.0], "optB88-vdW": [-1.5, -1.3, -1.2], "HSE06-D3(BJ)": [-2.2, -1.9, -1.6], "spread": [2.8, 2.2, 1.8]}, "other_reactions": [{"equation": "O–[C₃H₉Si]* + MoCl₅ → O–MoCl₄* + [C₃H₉Si]Cl, where the inhibitor's group is in square brackets", "doubts": ["Some of these results are doubtful; see the notes after them."], "r²SCAN+rVV10": {"top_eV": 1.19, "reaction_energy_with_the_by_product_in_the_gas_eV": -0.05}, "notes_on_the_results": {"doubts": ["Its saddle wasn't followed down to the reactants and the products."]}}]}}, "comparison": {"about": "These are calculated steps on ideal slabs, and no forecast of whether or where a film grows, even where the methods agree. A rule that we built on such steps called 22 of 50 published cases of selective deposition rightly (44%), where always saying “no selectivity” gets 25. What follows comes from the same states as the rates above. The precursor's uptake is how often an empty site gains it for at least a second. Where the bound molecule stays that long, every collision is assumed to count, less any that a calculated saddle before that state turns back. Otherwise it's the collisions times the chance of its likeliest reaction that leaves its central atom there. It has a range where a product can fall back or carry that atom off, or where the whole molecule, if it ignored its neighbours, would fill most sites but leaves within a second, as the further step that uses that state up takes a second or no time. Where r²SCAN+rVV10 has a by-product leave within that second, its calculated exit is the further step, and gives no range. By our own criterion the inhibitor stays where a lone molecule takes the layer's form within 100 s at 100 Pa, and then can't return to the gas within a second. A form that loses an H to a metal, or an acidic one to a bare metallic nitride's N or a metal's adsorbed O (whose hop to the metal is assumed), stays instead unless it's over 0.2 eV uphill in free energy, with that H adsorbed or gone as H₂ at 0.1 Pa, and always where we lack the H's energy. The layer is then taken to be complete, unless heat removes one of its molecules, or takes one over the top of a scission on a metal (other than a β hydrogen's), within a second, which may only thin it, and the precursor then has no rate. Nor has it where a form that wouldn't last crosses such a top, or loses one of two fragments other than H, sooner than it returns to the gas. Otherwise, where no form stays the surface is taken to be clean, though a few molecules may still break there, and where only another form does, whose layer wasn't calculated, the precursor has no rate. A layer is full by our own cut-off on what a further molecule gains, and a missing molecule's site is as it was before the inhibitor came. Further bonds, cross-links and reactions of a molecule's leftover ligands are left out, and only a few sorts of loss were searched. A form that has given off a by-product is assumed not to return, though on a hydroxylated oxide it might, by taking a neighbouring OH's proton.", "the_inhibitor's_fate": {"Cu(110)": {"note": "These leave out a possible way of decomposing, which wasn't searched.", "r²SCAN+rVV10": ["may decompose", "thins or decomposes", "thins or decomposes"], "rev-vdW-DF2": ["may decompose", "doesn't stay", "doesn't stay"], "optB88-vdW": ["may decompose", "doesn't stay", "doesn't stay"]}, "SiO₂": {"r²SCAN+rVV10": ["stays", "is thinned by heat", "is thinned by heat"], "rev-vdW-DF2": ["stays", "is thinned by heat", "is thinned by heat"], "optB88-vdW": ["stays", "is thinned by heat", "is thinned by heat"], "HSE06-D3(BJ)": ["stays", "is thinned by heat", "is thinned by heat"], "ωB97M-V": ["stays", "is thinned by heat", "is thinned by heat"]}}, "log10_of_the_precursor's_uptake_on_Cu(110)_over_that_on_SiO₂": {"without the inhibitor": {"r²SCAN+rVV10": [1.0, 1.8, 2.2], "rev-vdW-DF2": [2.0, 2.5, 2.8], "optB88-vdW": [0.0, 0.4, 1.0], "spread": [2.0, 2.1, 1.8]}}, "at_400_C": {"the inhibitor": "By r²SCAN+rVV10, on Cu(110) the inhibitor thins or decomposes, and on SiO₂ it is thinned by heat. On Cu(110) the layer's form lasts only if the H that it loses is carried off. On Cu(110) heat breaks up a better-held molecule of the layer in very roughly 10^-3 s (C₅H₁₄NSi* → CH₂* + C₄H₁₂NSi*, +1.2 eV), though its fragments may rejoin. What that leaves can differ from the calculated gap. On SiO₂ the inhibitor's own barrier is rough, as its top is no saddle. On SiO₂ heat removes a better-held molecule of the layer in very roughly 10^-2 s (C₃H₉OSi* + H* → C₃H₁₀OSi, +2.2 eV), but that uses up the acidic H, and so only thins it. What that leaves can differ from the calculated gap. By rev-vdW-DF2 and optB88-vdW, on Cu(110) it doesn't stay.", "without the inhibitor": "By r²SCAN+rVV10, on Cu(110) the precursor binds by 5.2 eV and stays, and is assumed to be taken up at every collision, which is an upper limit, as any barrier on its way in is left out. On SiO₂ the precursor is taken up by reacting (O–H* + MoCl₅ → O–MoCl₄* + HCl), at about 10^2 s⁻¹. On SiO₂ that reaction may have an easier way than the one that is given, so the rate may be too low. Its calculated uptake is at least tenfold faster on Cu(110) by r²SCAN+rVV10 and rev-vdW-DF2, but within tenfold on the two by optB88-vdW. It's over 1 s⁻¹ on both by all 3 methods."}}}